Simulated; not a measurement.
{"formula": "Sr2ZnN2", "space_group": "I4/mmm", "property": "point defect", "of": {"defect": "interstitial Sr"}, "method": {"name": "HSE06 supercell at one k-point, with the atoms held where r²SCAN left them after a search in PBEsol, and corrected for its size", "program": "VASP 6.6.1, with our DFT code for the band gap and the permittivities, and pydefect 0.10.1 for the correction", "known_error": "This sort of defect wasn't checked systematically, but donors' levels deeper than 0.1 eV were 0.3 eV from measured ones on average, and anion vacancies' 0.5 eV."}, "notes": ["Charges from +2 to 0 were calculated, in a supercell of 60 atoms whose images lie 10.9 Å apart. There, at one mean-value k-point, away from Γ, VASP relaxed seven defect structures with PBEsol, and then, with r²SCAN, the best at each charge that the defect held. A relaxation stops, often at its first step in the second functional, once it is predicted to gain under 4 meV more in the first or 8 meV in the second, and that gain is counted. One that runs out of steps may have up to 50 meV left. The size correction (after Kumagai and Oba) uses a static permittivity of 15.4.", "Only its likeliest places were calculated, so a lower one may have been missed. Only the nearest neighbours are listed, so longer bonds may be left out.", "The remaining notes are on the crystal's structure and ground state.", "The gap in r²SCAN is typically 20 to 30% too narrow, by our tests."], "caution": "Some of these results are doubtful; see the notes after them.", "values": {"host_band_gap_eV": 1.67, "stable_charges": null, "transition_levels": [{"charges": "+2/0", "above_valence_band_eV": null, "below_conduction_band_eV": null}]}, "structure": {"cell": {"a": 3.853, "c": 12.773}, "sites": [["Sr", "4e", 0, 0, 0.3415], ["Zn", "2a", 0, 0, 0], ["N", "4e", 0, 0, 0.1425]], "relaxed_in": "r²SCAN", "starting_structure": "a measured one from the Crystallography Open Database"}, "ground_state": {"method": "r²SCAN", "program": "our DFT code", "energy_above_hull_meV_per_atom": 0, "magnetic_order": "none"}, "notes_on_the_results": {"notes": ["VASP then ran HSE06 on two of the defect's structures and on the perfect cell, with the atoms held. Those are the states that were stable in r²SCAN or might become so, and the hybrid hasn't tested any other charge. The valence-band top is the perfect cell's highest level, moved by r²SCAN's step from its k-point to the true top, and the gap of 1.7 eV is HSE06's by our DFT code.", "As the Fermi level rises through the gap, the defect's charge seems to go from +2 to 0. (+2/0) isn't settled: at a charge of +1, the search for a trapped electron found only one that has at most a quarter of its orbital on any one atom, and whose depth this method can't give. Whatever that state's energy, the charges +2 and 0 cross 1.31 eV above the valence-band top and 0.36 eV below the conduction-band bottom. The charge of 0 may not be stable at all, since the state at a charge of +1 may lie lower. No negative state was found to be stable in the gap.", "Counting from the valence-band top, the study from r²SCAN's energies, in the same gap, has (+2/0) unsettled at 1.33 eV. Not all of that study's levels are settled.", "At a charge of +2, it has 4 N at 2.39 Å and 4 Sr at 2.80 Å. At a charge of 0, it has 2 N at 2.34 Å, 1 Zn at 2.63 Å and 2 Sr at 2.80 Å, and one Zn atom has moved 1.1 Å away from it.", "No run was made at a negative charge, since the search stops where PBEsol shows no level of the defect's own for more electrons, so such a state isn't ruled out."]}, "run_times": {"this_property": ["Our DFT code, r²SCAN single point (5 atoms, 100 k-points): 5 s on 4 vCPUs (AMD EPYC).", "Our DFT code, HSE06 single point with band energies (5 atoms, 147 k-points, bands at 3 k-points): 39 s on 16 vCPUs (AMD EPYC).", "Our DFT code, r²SCAN single point with band energies (5 atoms, 243 k-points, bands at 4 k-points): 7 s on 4 vCPUs (AMD EPYC).", "Our DFT code, r²SCAN DFPT Γ-point phonons, permittivity and Born charges with their ground state (5 atoms, 243 k-points, further k-points of its own for the field's response): 18 s on 16 vCPUs (AMD EPYC).", "pydefect, finite-size charge corrections, 11 runs: 2 to 4 s each on 4 vCPUs, summing to 29 s.", "Its runs, timed or not, include those on the perfect crystal, and the semilocal search for the defect's structures."]}}